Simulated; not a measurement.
{"series": "TiCpCl2* (Cp is cyclopentadienyl, C5H5), on the clean faces of conductors", "what_changes": "the face", "about": "These values are gathered from the members' own records, and the series may have further members that aren't given here. A pair of members is compared in the methods that have both. The methods disagree on it if two put it in opposite orders, each by more than any stated margin, and it's otherwise too close to tell if one is within that margin. Signs are counted likewise. A percentage is null where the mean size is within the margin. Agreement between methods doesn't show that they're right.", "quantities": [{"quantity": "the energy of Ti(solid) + 5 CH4(g) + 2 HCl(g) → TiCpCl2* + 8.5 H2(g), in eV", "methods_and_checks": ["Plane-wave PAW DFT. rev-vdW-DF2 made the structures and vibrations, from starts that learned potentials proposed, and r²SCAN+rVV10, optB88-vdW and RPBE are single points on those structures. optB88-vdW is close kin to rev-vdW-DF2, so their agreement shows little, and RPBE has no dispersion, so it binds large fragments too weakly. A star marks what is adsorbed. Each fragment is alone in its cell on a clean face, where a film that grows is crowded and rough. Energies are electronic, with no zero-point energy unless they say so. Against 9 binding energies of H, O and small molecules on Ru, Rh and Ir, derived from measurements, the mean absolute error was 0.33 eV (29% of the mean size) in rev-vdW-DF2, 0.49 (43%) in r²SCAN+rVV10, 0.33 (29%) in optB88-vdW and 0.29 (25%) in RPBE. In rev-vdW-DF2, all of them were too strong. RPBE's error is mostly that of NH₃ and two alkanes, which it binds too weakly or not at all. In rev-vdW-DF2, 7 differences between them of over 0.2 eV (0.61 on average) were 25% off, and 100% had the right sign. So rev-vdW-DF2 missed our pass mark (0.2 eV and 25%, with differences under 50% off and 85% right in sign). Trends between faces are barely tested. No measured case had a halogen, a precursor or a large ligand, or was on Mo or a compound. In all 26 whole reactions that were checked against tabulated enthalpies (of metal halides, carbonyls and RuO₄), all four methods put the way from the gaseous precursor to the film too far uphill, by a mean 1.6 to 1.9 eV a molecule (47% to 57% of the mean size). Their spread doesn't show this error, and how it's shared among the steps is unknown."], "members": [{"member": "Al₃Ti(110)", "note": "It has a moment in r²SCAN+rVV10 that differs from rev-vdW-DF2's by over 2 μB, so that energy may include the slab's own magnetism.", "rev-vdW-DF2": 0.77, "r²SCAN+rVV10": 1.05, "optB88-vdW": 0.58, "RPBE": 2.69}, {"member": "C49-TiSi₂(021)", "note": "It moves an atom of the slab by 1.26 Å, so it doesn't simply lie on the face as that was cut.", "rev-vdW-DF2": 0.2, "r²SCAN+rVV10": 0.57, "optB88-vdW": -0.01, "RPBE": 2.66}, {"member": "C54-TiSi₂(111)", "rev-vdW-DF2": 1.27, "r²SCAN+rVV10": 1.74, "optB88-vdW": 1.04, "RPBE": 3.33}, {"member": "C54-TiSi₂(131)", "rev-vdW-DF2": -1.15, "r²SCAN+rVV10": -0.84, "optB88-vdW": -1.38, "RPBE": 1.07}, {"member": "TiN(100)", "rev-vdW-DF2": -0.04, "r²SCAN+rVV10": 0.15, "optB88-vdW": -0.35, "RPBE": 2.41}, {"member": "TiSi(210)", "rev-vdW-DF2": 0.01, "r²SCAN+rVV10": 0.46, "optB88-vdW": -0.16, "RPBE": 2.4}, {"member": "Ti₅Si₃(0001)", "note": "It has no spin in r²SCAN+rVV10, which would make the slab a stronger magnet. Its energy includes rev-vdW-DF2's change with spin less the clean slab's, of -0.05 eV. It had the program's warning on its electronic state: unconfirmed state. It has a ring that lies on the slab, and holds its Ti by only one carbon, so it's well on the way to splitting.", "rev-vdW-DF2": -1.22, "r²SCAN+rVV10": -0.78, "optB88-vdW": -1.25, "RPBE": 1.52}, {"member": "γ-TiAl(110)", "note": "It has a moment, but r²SCAN+rVV10 would make the whole slab a magnet. So that method ran without spin, and its energy includes rev-vdW-DF2's change with spin, of -0.02 eV. It has a moment in RPBE that differs from rev-vdW-DF2's by over 2 μB, so that energy may include the slab's own magnetism.", "rev-vdW-DF2": 0.69, "r²SCAN+rVV10": 1.11, "optB88-vdW": 0.48, "RPBE": 2.55}], "agreement": {"margin": 0.05, "all methods but RPBE": {"on_each_member's_sign": {"agree": 5, "disagree": 2, "too_close_to_tell": 1}, "on_each_pair's_order": {"agree": 25, "disagree": 2, "too_close_to_tell": 1}}, "all methods": {"on_each_member's_sign": {"agree": 3, "disagree": 4, "too_close_to_tell": 1}, "on_each_pair's_order": {"agree": 23, "disagree": 3, "too_close_to_tell": 2}}, "r²SCAN+rVV10 against rev-vdW-DF2": {"on_each_member's_sign": {"agree": 6, "disagree": 0, "too_close_to_tell": 2}, "on_each_pair's_order": {"agree": 25, "disagree": 2, "too_close_to_tell": 1}, "mean_difference": 0.366, "mean_absolute_difference_as_percent_of_the_mean_size": 54.8, "mean_absolute_difference_in_changes_between_members_as_percent_of_their_mean_size": 11.1}, "optB88-vdW against rev-vdW-DF2": {"on_each_member's_sign": {"agree": 5, "disagree": 0, "too_close_to_tell": 3}, "on_each_pair's_order": {"agree": 26, "disagree": 1, "too_close_to_tell": 1}, "mean_difference": -0.198, "mean_absolute_difference_as_percent_of_the_mean_size": 29.5, "mean_absolute_difference_in_changes_between_members_as_percent_of_their_mean_size": 8.1}, "RPBE against rev-vdW-DF2": {"on_each_member's_sign": {"agree": 4, "disagree": 2, "too_close_to_tell": 2}, "on_each_pair's_order": {"agree": 24, "disagree": 2, "too_close_to_tell": 2}, "mean_difference": 2.26, "mean_absolute_difference_as_percent_of_the_mean_size": 338.3, "mean_absolute_difference_in_changes_between_members_as_percent_of_their_mean_size": 34.7}}}]}